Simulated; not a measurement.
{"formula": "C3H6BiI2NS2", "space_group": "C2/c", "property": "band gap", "method": {"name": "HSE06, without phonons or spin–orbit coupling, but for the values that name the coupling", "program": "dft", "known_error": "In our tests on 56 compounds of Tl, Pb or Bi, HSE06 without spin–orbit coupling missed the measured gap by 0.5 eV on average, and was usually too wide."}, "notes": ["HSE06's band edges were sought on its k-mesh, at points where the ground state's bands lie at or near their edges, and where its own levels pointed to a narrower gap. So a place that symmetry doesn't fix is usually taken from those bands, and is only rough.", "The change that spin–orbit coupling makes to the gap is from HSE06 made self-consistent with it.", "HSE06's band edges weren't searched for again with the coupling, so its gap with that may really be narrower.", "In our tests on 16 gaps under 4 eV, HSE06 with the coupling was 0.2 eV narrower than measured on average, and it can be 1 eV narrower in an ionic crystal.", "Coordinates of k are in the reciprocal axes of the conventional cell."], "caution": "The crystal's structure or ground state is in some doubt; see the notes after the results.", "values": {"band_gap_eV": 3.38, "gap_type": "indirect", "valence_top_at": "near k = (0.79, 0, −0.32)", "conduction_bottom_at": "near k = (0, 0.33, 0.2)", "least_direct_gap_eV": 3.44, "least_direct_gap_at": "near k = (0, 0.44, 0.2)", "band_gap_with_spin_orbit_eV": 2.53, "least_direct_gap_with_spin_orbit_eV": 2.58}, "structure": {"cell": {"a": 23.855, "b": 11.144, "c": 8.033, "beta": 92.84}, "sites": [["N", "8f", 0.1586, 0.0087, 0.2661], ["H", "8f", 0.096, 0.1241, 0.7773], ["H", "8f", 0.1086, 0.0716, 0.5738], ["H", "8f", 0.1581, 0.1673, 0.6802], ["H", "8f", 0.224, 0.0583, 0.4372], ["H", "8f", 0.1995, 0.0927, 0.9527], ["H", "8f", 0.2421, -0.0507, 0.288], ["Bi", "8f", 0.0904, 0.375, 0.187], ["C", "8f", 0.1283, 0.0945, 0.6946], ["C", "8f", 0.1399, 0.1195, 0.2406], ["C", "8f", 0.2091, 0.02, 0.8675], ["S", "8f", 0.0769, 0.1418, 0.1297], ["S", "8f", 0.1764, 0.2438, 0.3164], ["I", "8f", 0.0331, 0.3357, 0.5218], ["I", "8f", 0.1623, 0.4111, 0.8813]], "relaxed_in": "r²SCAN+rVV10", "starting_structure": "a measured one from the Crystallography Open Database"}, "ground_state": {"method": "r²SCAN+rVV10", "program": "dft", "energy_above_hull_meV_per_atom": 146, "band_gap_eV": 2.9, "band_gap_with_spin_orbit_eV": 2.14, "magnetic_order": "none"}, "notes_on_the_results": {"notes": ["At their nearest, the two edges' k-points lie 0.29 Å⁻¹ apart.", "The remaining notes are on the crystal's structure and ground state.", "The ground state's band edges weren't searched for again with spin–orbit coupling, so its gap with that may be too wide."]}, "run_times": {"this_property": ["HSE06 single point with band energies, 2 runs (60 atoms): 37 s (6 k-points, bands at 3 k-points) and 66 s (9 k-points, bands at 8 k-points) on 32 vCPUs (AMD EPYC).", "HSE06+SOC single point with band energies (60 atoms, 6 k-points, bands at 3 k-points): 5.1 min on 32 vCPUs (AMD EPYC).", "Together these used 3.6 vCPU-hours."]}}